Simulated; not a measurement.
{"material": "amorphous Zn₈₀Ga₂₀ oxide", "nominal_atomic_percent": {"Ga": 9.52, "O": 52.38, "Zn": 38.1}, "how_its_cells_were_made": "The learned potential PET-MAD-S 1.6 cooled 6 melts of about 104 atoms (starting temperature 2700 to 3100 K) at 60 to 200 K/ps, with its pressure corrected to DFT's, to 45% of their starting temperature, and then to 300 K in a few ps. VASP, in r²SCAN+rVV10 without spin, then relaxed each glass's atoms and volume at 0 K. Springs kept the hot anions from pairing. So fast a quench leaves more disorder than a real glass has, and the composition may really crystallise or unmix.", "cell": "Number 4 of 6. One cell's values scatter about the glass's.", "atoms_in_the_cell": {"Ga": 10, "O": 55, "Zn": 40}, "structure": {"method": "A learned potential's quench, last relaxed in r²SCAN+rVV10 by our DFT code.", "cubic_cell_side_angstrom": 10.905, "positions_angstrom": {"Ga": [[5.28, 0.16, 4.06], [9.95, 3.16, 0.7], [9.5, 10.24, 8.72], [4.67, 9.42, 6.87], [4.18, 0.04, 10.04], [10.19, 6.3, 1.18], [8.54, 1.99, 5.4], [9.55, 7.0, 4.63], [2.59, 0.22, 2.35], [5.64, 5.54, 8.7]], "O": [[2.02, 1.41, 3.64], [0.76, 4.72, 7.59], [4.94, 3.49, 0.43], [5.91, 0.94, 10.64], [6.08, 5.49, 6.92], [9.33, 0.78, 4.22], [3.33, 8.69, 7.94], [7.82, 3.52, 4.65], [3.27, 0.98, 0.8], [4.41, 0.14, 5.73], [1.42, 10.35, 6.27], [2.14, 3.46, 9.77], [2.67, 0.71, 9.11], [9.65, 3.82, 9.71], [1.77, 7.66, 3.6], [0.59, 7.65, 1.12], [3.86, 5.8, 9.31], [8.64, 6.35, 7.82], [7.16, 1.27, 6.39], [6.54, 9.0, 6.86], [6.45, 5.02, 2.35], [6.09, 7.22, 9.36], [10.49, 3.04, 2.64], [8.58, 0.92, 9.23], [9.66, 5.23, 5.42], [9.86, 2.47, 6.6], [4.05, 10.11, 2.96], [8.07, 9.25, 9.42], [1.27, 4.54, 4.42], [4.13, 7.28, 2.21], [8.78, 10.37, 1.16], [7.65, 6.86, 4.7], [4.61, 4.63, 4.36], [2.77, 4.96, 1.69], [5.5, 1.76, 3.22], [9.39, 9.89, 6.96], [0.18, 9.92, 9.63], [0.02, 7.46, 5.88], [2.28, 2.6, 6.31], [4.63, 8.12, 5.33], [0.0, 1.68, 0.19], [4.15, 9.27, 10.79], [9.74, 8.83, 3.96], [6.81, 4.41, 9.62], [8.9, 6.78, 0.01], [0.15, 4.75, 0.77], [0.87, 6.67, 9.12], [5.14, 10.76, 8.33], [4.75, 2.89, 8.03], [2.95, 5.86, 6.22], [9.44, 6.12, 2.85], [0.87, 10.47, 2.1], [8.15, 2.8, 0.99], [6.86, 10.12, 4.24], [6.95, 8.31, 1.88]], "Zn": [[4.91, 1.88, 1.43], [10.6, 10.75, 0.56], [0.39, 8.76, 2.84], [5.34, 1.45, 6.98], [1.25, 4.1, 2.54], [6.82, 4.19, 0.69], [0.08, 1.29, 3.41], [7.41, 6.63, 2.69], [7.74, 10.37, 6.13], [10.52, 6.29, 7.41], [2.26, 6.85, 1.8], [2.36, 5.97, 8.01], [6.14, 3.54, 3.81], [4.52, 5.39, 2.54], [8.0, 8.53, 0.31], [6.87, 10.76, 9.04], [0.56, 4.64, 9.57], [1.8, 1.73, 10.57], [1.49, 6.42, 5.08], [7.83, 5.29, 6.15], [3.54, 8.36, 3.81], [9.43, 4.24, 3.73], [2.39, 0.87, 5.49], [5.16, 8.69, 1.39], [7.46, 7.84, 8.12], [0.53, 8.14, 10.13], [8.53, 5.43, 9.52], [4.28, 7.87, 9.44], [7.91, 1.02, 0.36], [4.77, 6.15, 5.72], [10.79, 9.44, 5.7], [6.52, 8.31, 4.94], [8.49, 10.19, 3.11], [2.82, 2.68, 8.13], [0.37, 3.69, 6.03], [3.03, 4.01, 5.25], [5.67, 2.73, 9.65], [1.96, 10.12, 8.07], [3.39, 4.54, 10.78], [9.35, 2.51, 8.4]]}}, "density": {"method": "The volume that VASP's r²SCAN+rVV10 gave after the learned potential's quench.", "known_error": "It was 4% from the measured density (root mean square) in 45 oxide glasses and dense films.", "g_per_cm3": 5.37}, "thermal_conductivity": {"method": "Calculated by the harmonic theory of Allen and Feldman, in r²SCAN+rVV10 without spin, by our plane-wave PAW DFT code. That relaxed the cell's atoms again at its volume, to 0.003 eV/Å, and found its force constants by perturbation theory, at 500 eV and Γ. They were interpolated to 4×4×4 wavevectors, with the long-ranged forces of the Born charges. A mode's diffusivity sums its couplings to the others by the heat flux, and we gave that sum's delta function a Gaussian's standard deviation of 0.9 meV, which is four spacings of the lower half of the modes. The modes have Bose–Einstein statistics, and the structure is frozen at every temperature. Anharmonicity, the long free paths of sound waves, any electrons' heat and a film's interfaces are left out.", "known_error": "It usually reads low, and it failed its check on films. For about 55 bulk oxide glasses at room temperature, it gave a median 0.8 of the measured value, and 0.65 to 1.1 for eight in ten. About a quarter of those were measured as diffusivities, which we multiplied by our own heat capacities. For 19 oxide and nitride films the median was 0.8 too, but that range was 0.5 to 1.6, and it predicted the changes between one laboratory's films no better than assuming none. In–Zn and In–Ga–Zn oxides read 0.45 to 0.75, and no oxide of Hf or Zr could be checked. Other temperatures are nearly unchecked, and the cold values can be much lower still, as Si₃N₄'s was at 100 K.", "at_300_k_w_per_m_k": 0.724, "along_x_y_and_z_at_300_k_w_per_m_k": [0.744, 0.683, 0.746], "by_temperature_w_per_m_k": {"100 K": 0.443, "150 K": 0.559, "200 K": 0.636, "250 K": 0.688, "300 K": 0.724, "400 K": 0.768, "500 K": 0.791, "600 K": 0.805}}, "dielectric_response": {"method": "Perturbation theory in r²SCAN+rVV10 by our DFT code, on a shifted 2×2×2 mesh, with the ions' part from the harmonic modes at Γ. One soft mode can dominate that part in a cell.", "known_error": "These weren't themselves checked against measurements. In 356 oxide cells both constants were a median 2% above those of a method in VASP, whose static constant erred by about 25% against measured oxides. That one was 1.6 to 1.8 times too high for five of nine films with much La or Zr, and only 0.4 to 0.6 of the four highest measured constants, those of Nb₂O₅, SrTa₂O₆, LaLuO₃ and a bismuth borate.", "electronic_dielectric_constant": 4.06, "static_dielectric_constant": 13.0, "mean_born_charges_e": {"Ga": 2.82, "O": -2.01, "Zn": 2.06}}, "notes_on_the_results": {"remarks": ["1 of the 6 melts showed Bragg peaks at first, and ended amorphous only when cooled again, faster."]}, "run_times": ["r²SCAN+rVV10 relaxation, perturbation theory with a field and Allen–Feldman sums in our DFT code (105 atoms): 769 s on 16 vCPUs (AMD EPYC)."]}